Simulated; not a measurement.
{"formula": "Zr3Co2Al5", "space_group": "P4/mbm", "property": "magnetic ordering temperature, exchange couplings and magnons", "method": {"name": "r²SCAN linear response, with a classical Monte Carlo", "program": "The DFT code and UppASD 6.0.2"}, "notes": ["The spins are turned slightly, with all the electrons free to relax, and the energy is mapped on E = −Σ J e·e over pairs of unit vectors, so a positive J favours parallel spins.", "The response is on a k-mesh of 256 points, with 212 empty bands and a smearing of 0.1 eV.", "The Curie–Weiss temperature is much rougher than an ordering temperature, and can have the wrong sign where couplings compete.", "A coupling's neighbours are the number of such pairs that an atom of its first site has, on average.", "The remaining notes are on the crystal's structure and ground state.", "r²SCAN puts the magnetic metals Cr, Fe and Co too low in energy beside many of their compounds, so one that has been made can seem unstable, most of all where that element is among its competing phases."], "caution": "Some of these results are doubtful; see the notes after them.", "values": {"neel_temperature_K": 24, "mean_field_temperature_K": 30, "curie_weiss_temperature_K": 8.1, "model_keeps_the_order": true, "magnon_bandwidth_meV": 118, "fastest_magnon_speed_km_per_s": null, "slowest_magnon_speed_km_per_s": null, "mean_spins_with_what_they_induce_μB": {"Co": 0.18}, "chief_couplings": [{"pair": "Co–Co", "distance_Å": 3.07, "neighbours": 1, "spins": "parallel", "J_meV": 0.65}, {"pair": "Co–Co", "distance_Å": 4.02, "neighbours": 2, "spins": "parallel", "J_meV": 0.04}, {"pair": "Co–Co", "distance_Å": 5.04, "neighbours": 4, "spins": "opposed", "J_meV": -0.54}, {"pair": "Co–Co", "distance_Å": 5.06, "neighbours": 2, "spins": "parallel", "J_meV": 1.35}, {"pair": "Co–Co", "distance_Å": 6.45, "neighbours": 8, "spins": "opposed", "J_meV": -0.18}, {"pair": "Co–Co", "distance_Å": 8.04, "neighbours": 2, "spins": "parallel", "J_meV": 0.41}, {"pair": "Co–Co", "distance_Å": 8.61, "neighbours": 2, "spins": "parallel", "J_meV": 0.29}, {"pair": "Co–Co", "distance_Å": 12.44, "neighbours": 2, "spins": "parallel", "J_meV": 0.11}]}, "structure": {"cell": {"a": 8.964, "c": 4.02}, "sites": [["Zr", "2a", 0, 0, 0], ["Zr", "4g", 0.1751, 0.6751, 0], ["Co", "4g", 0.3789, 0.8789, 0], ["Al", "2c", 0, 0.5, 0.5], ["Al", "8j", 0.0673, 0.2176, 0.5]], "relaxed_in": "r²SCAN", "starting_structure": "a guess, made by putting other elements into another crystal's structure, and relaxing or resizing it with learned potentials"}, "ground_state": {"method": "r²SCAN", "program": "dft", "energy_above_hull_meV_per_atom": 10, "magnetic_order": "antiferromagnetic", "kind_of_order_is_decided_in_this_method": false}, "notes_on_the_results": {"notes": ["No d or f shell in it has a moment of over 0.25 μB, so the model takes the atoms with the largest moments for its spins. Such moments needn't act as rigid spins, so its temperatures may be far off.", "In this calculation it is a metal.", "All of one atom's couplings add up to: Co +7.74 meV. In such a sum each counts as positive where it favours this order. The model fades them out between 7 and 14 Å, and each sum is of the faded ones, though the chief couplings are given whole. In the model, parallel spins lie 2.8 meV per spin above this order, with the structure held.", "In the model this order is stable against every small turn, so no spiral, canting or other order lies lower.", "Moments this small change their size as they turn, which the model leaves out, so the temperatures may be wrong by a factor of two or more.", "The magnons are from linear spin-wave theory without anisotropy. The higher magnons would be broadened by the electrons' spin flips. The model holds these small moments at a fixed size, so its magnons may be far off.", "With all its spins parallel, the crystal lies 1.2 meV per spin above this order in r²SCAN, which is far less than in the model. The long magnons' speed rests on that energy, so the model's, 18 to 33 km/s, isn't given as a value.", "The remaining notes are on the crystal's structure and ground state.", "The magnetic order is undecided, since the lowest states are too close to rank with confidence. DFT often gives a metal weak moments that the real one lacks, so this one's may not be real."]}, "run_times": {"this_property": ["r²SCAN single point (20 atoms, 63 k-points, spin-polarised, light settings): 25 s on 4 vCPUs (AMD EPYC).", "r²SCAN single point with exchange couplings (20 atoms, 256 k-points, spin-polarised): 26 min on 16 vCPUs (AMD EPYC).", "UppASD, classical Heisenberg Monte Carlo temperature scan with the model's ground state and spin waves (4 spins and 280 couplings per cell, supercells of some thousands of spins): 18 s on 16 vCPUs (Intel Xeon).", "Together these used 7.2 vCPU-hours."]}}